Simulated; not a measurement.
{"material": "amorphous Zr₅₅Mo₂₁Hf₁₂Ir₁₂", "family": "amorphous metals", "design": {"base": "Zr", "second": "Ir", "second_percent": 12, "third": "Hf", "third_percent": 12, "fourth": "Mo", "fourth_percent": 21}, "nominal_atomic_percent": {"Hf": 12.0, "Ir": 12.0, "Mo": 21.0, "Zr": 55.0}, "method": "One cell of this glass, which learned potentials quenched from the melt and DFT then relaxed. One cell's values scatter about the glass's. So fast a quench leaves more disorder than a real glass has, and the composition may really crystallise or unmix. VASP then calculated the cells in r²SCAN at one k-point, without spin. A cell counts as relaxed if no force is over 0.15 eV/Å. For the moduli, our DFT code relaxed the atoms of this cell further, to a tolerance of 0.01 eV/Å, in r²SCAN at one k-point, at VASP's volume and with spin treated as in VASP. No atom moved by more than 0.10 Å. Our DFT code then relaxed the atoms again under each of six strains, at ±1%. A cell gives no moduli if an atom then moves by over 0.15 Å. One k-point is coarse for a metal, so a finer mesh could move the moduli either way. The moduli are Voigt's averages, an upper bound. Neighbours are counted within the mean of their solid-angle shells, and their means are over the atoms. The mean bond length averages each kind of bond's median. The formation energy is from the elements' crystals and molecules, whose runs had their own cutoff and k-meshes, with no correction.", "check_against_measurements": {"summary": "Against measurements on amorphous metals, this method's mean error, and its root-mean-square error in a change, were: density 3% high and 9% (31 cases); Young's modulus 9% low and 17% (58 cases, and 2 with no value). Over amorphous materials of all sorts, they were 1% high and 2% for 50 bond lengths, and 1% high and 13% for 53 coordination numbers. No formation energy or thermal conductivity was compared. Magnetisations were compared almost only for alloys rich in Fe, Co and Ni. The spins start parallel, so a dilute alloy can keep a moment here and really be no ferromagnet, as Co₄₅Y₅₅ did, with 0.12 T. Moduli for which DFT relaxed the atoms under strain, as here, weren't compared with measurements. In those that were, a learned potential proposed how the atoms shift, which relaxes them less fully, and so gives stiffer values. So this record's method is probably further below measured moduli, on average, than that comparison shows.", "properties": {"density": {"bar": "missed, with an error in a change of 9%, against a bar of 5.5% and 80% for predicting no change", "least_change_taken_as_resolved": "10%"}, "Young's modulus": {"bar": "unchecked", "least_change_taken_as_resolved": "22%"}}}, "atoms_in_the_cell": {"Hf": 12, "Ir": 12, "Mo": 21, "Zr": 55}, "density_g_per_cm3": 9.365, "youngs_modulus_gpa": 62.909, "mean_coordination": 12.52, "mean_bond_length_angstrom": 3.082, "formation_energy_ev_per_atom": -0.128, "bulk_modulus_gpa": 123.497, "shear_modulus_gpa": 22.228, "failures": [], "structure_from_the_learned_potential": {"cubic_cell_side_angstrom": 12.686, "positions_angstrom": {"Hf": [[1.338, 3.566, 7.717], [10.949, 10.49, 2.028], [8.57, 8.095, 1.169], [0.996, 11.978, 3.217], [3.093, 5.653, 6.563], [4.742, 4.69, 12.47], [0.781, 5.29, 2.518], [4.171, 11.747, 1.982], [4.31, 7.222, 8.88], [7.858, 10.522, 8.395], [1.423, 0.659, 0.644], [7.394, 10.84, 2.185]], "Ir": [[7.243, 12.55, 10.073], [6.354, 5.361, 4.488], [4.155, 9.693, 0.111], [1.849, 3.94, 4.989], [8.851, 0.066, 3.045], [11.898, 11.72, 12.638], [9.819, 9.838, 4.189], [2.61, 3.74, 1.129], [0.6, 7.381, 12.637], [9.876, 8.959, 9.475], [10.663, 1.851, 6.585], [5.349, 10.283, 4.422]], "Mo": [[5.902, 12.071, 12.319], [8.566, 3.583, 7.314], [2.933, 10.919, 8.415], [1.841, 7.073, 4.265], [7.747, 5.299, 0.069], [12.589, 3.841, 10.172], [5.12, 9.677, 7.117], [6.638, 2.95, 5.621], [2.491, 0.835, 8.067], [0.633, 2.204, 2.969], [5.666, 8.966, 2.034], [6.667, 0.881, 1.501], [8.593, 5.418, 2.557], [3.214, 11.838, 11.604], [8.868, 7.142, 11.211], [1.539, 6.396, 8.738], [0.422, 8.324, 2.329], [0.959, 11.243, 6.895], [6.986, 8.063, 6.665], [10.797, 4.241, 2.673], [6.976, 8.02, 9.208]], "Zr": [[5.725, 7.605, 11.849], [2.333, 8.615, 6.738], [10.921, 7.177, 3.542], [9.038, 5.41, 5.423], [3.301, 11.874, 5.444], [11.23, 1.119, 1.971], [11.283, 9.1, 11.883], [5.138, 10.199, 10.015], [12.478, 9.143, 8.432], [12.663, 6.47, 6.397], [8.819, 2.515, 4.12], [9.208, 2.929, 0.881], [8.994, 12.522, 12.673], [6.957, 2.337, 11.716], [4.191, 1.699, 0.213], [11.115, 4.212, 7.994], [2.128, 8.681, 10.595], [2.024, 5.455, 11.398], [6.177, 5.329, 7.164], [6.258, 3.336, 2.265], [3.931, 4.032, 9.311], [1.811, 2.101, 10.696], [3.18, 1.749, 3.29], [4.034, 2.428, 6.368], [10.944, 12.557, 4.689], [3.755, 4.8, 3.43], [12.298, 1.056, 8.52], [6.085, 0.529, 4.25], [10.76, 11.312, 7.214], [9.282, 1.62, 9.446], [7.743, 7.995, 3.995], [9.69, 4.338, 10.77], [9.076, 6.403, 8.437], [7.874, 9.947, 11.577], [0.852, 11.657, 10.326], [8.325, 0.663, 6.745], [9.873, 8.445, 6.482], [0.982, 1.182, 5.732], [11.423, 1.444, 11.47], [7.747, 10.782, 5.436], [4.492, 0.724, 9.944], [6.003, 6.396, 2.007], [12.634, 3.529, 0.281], [11.837, 3.637, 4.957], [3.14, 7.306, 1.241], [2.818, 9.496, 3.457], [10.822, 6.092, 0.498], [1.465, 10.175, 0.573], [12.534, 9.511, 4.949], [4.767, 7.56, 4.8], [6.5, 2.454, 8.578], [6.762, 5.213, 10.102], [5.584, 12.341, 7.321], [10.317, 11.51, 10.113], [11.882, 6.567, 10.111]]}}, "structure_relaxed_by_dft": {"cubic_cell_side_angstrom": 12.674, "positions_angstrom": {"Hf": [[1.326, 3.587, 7.722], [10.87, 10.469, 1.947], [8.636, 8.125, 1.191], [0.901, 11.933, 3.23], [3.077, 5.652, 6.622], [4.786, 4.711, 12.489], [0.809, 5.326, 2.473], [4.099, 11.728, 1.998], [4.267, 7.195, 8.961], [7.849, 10.463, 8.396], [1.489, 0.662, 0.738], [7.359, 10.858, 2.16]], "Ir": [[7.252, 12.545, 9.966], [6.641, 5.371, 4.492], [4.308, 9.787, 0.102], [1.848, 3.995, 4.973], [8.807, 0.149, 3.0], [12.025, 11.762, 0.056], [9.824, 9.814, 4.166], [2.675, 3.758, 1.211], [0.667, 7.314, 12.539], [9.9, 9.019, 9.501], [10.543, 2.0, 6.488], [5.362, 10.263, 4.463]], "Mo": [[5.824, 12.086, 12.241], [8.437, 3.756, 7.569], [2.807, 10.865, 8.371], [1.96, 7.042, 4.297], [7.768, 5.271, 0.069], [12.616, 3.79, 10.145], [5.137, 9.474, 6.98], [6.151, 2.986, 5.18], [2.495, 0.66, 8.045], [0.758, 2.226, 2.953], [5.616, 8.96, 2.1], [6.568, 0.825, 1.49], [8.677, 5.408, 2.552], [3.1, 11.931, 11.495], [8.875, 7.186, 11.241], [1.501, 6.368, 8.788], [0.369, 8.275, 2.203], [0.934, 11.233, 6.71], [7.189, 7.936, 6.791], [10.881, 4.17, 2.58], [6.913, 8.058, 9.305]], "Zr": [[5.668, 7.6, 11.84], [2.31, 8.58, 6.762], [10.942, 7.164, 3.458], [9.231, 5.367, 5.481], [3.29, 11.943, 5.344], [11.239, 1.052, 1.998], [11.294, 9.162, 11.831], [5.073, 10.236, 9.984], [12.438, 9.127, 8.42], [12.667, 6.436, 6.343], [8.714, 2.558, 4.153], [9.181, 2.846, 0.942], [8.928, 12.522, 12.601], [6.937, 2.342, 11.64], [4.158, 1.718, 0.182], [11.116, 4.288, 7.953], [2.115, 8.708, 10.612], [2.127, 5.427, 11.481], [6.138, 5.335, 7.139], [6.265, 3.356, 2.174], [3.965, 4.034, 9.329], [1.764, 2.014, 10.648], [3.428, 1.788, 3.3], [3.878, 2.403, 6.403], [10.754, 12.507, 4.714], [3.849, 4.785, 3.511], [12.169, 1.152, 8.509], [6.113, 0.363, 4.274], [10.698, 11.306, 7.223], [9.187, 1.727, 9.453], [7.777, 7.977, 4.04], [9.731, 4.345, 10.849], [9.091, 6.419, 8.556], [7.803, 9.966, 11.585], [0.715, 11.578, 10.272], [8.283, 0.687, 6.742], [9.948, 8.382, 6.484], [0.899, 1.163, 5.731], [11.29, 1.44, 11.523], [7.804, 10.731, 5.485], [4.568, 0.807, 9.884], [6.097, 6.382, 2.01], [0.046, 3.487, 0.254], [11.9, 3.621, 4.926], [3.205, 7.355, 1.359], [2.708, 9.52, 3.643], [10.907, 6.101, 0.487], [1.535, 10.15, 0.606], [12.469, 9.416, 4.937], [4.798, 7.512, 4.764], [6.423, 2.451, 8.278], [6.799, 5.132, 10.092], [5.498, 12.172, 7.339], [10.224, 11.604, 10.105], [11.899, 6.555, 10.209]]}}, "run_times": ["tight r²SCAN relaxation in our DFT code, 6 runs (100 atoms): 58 to 162 s each on 16 vCPUs (AMD EPYC).", "r²SCAN relaxations in our DFT code at a strain of each sign, 17 runs (100 atoms): 143 to 595 s each on 16 vCPUs (AMD EPYC, Intel Xeon)."]}